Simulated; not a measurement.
{"formula": "RbLiCoO3", "space_group": "Cmcm", "property": "refractive index and optical absorption", "method": {"name": "r²SCAN+U by independent particles, moved to HSE06's gap, without excitons, local fields, phonons or spin–orbit coupling", "program": "dft", "known_error": "We have no test on magnets, and in our tests on 54 other crystals with direct gaps over 1.2 eV, it missed the refractive index measured below the gap by 3% on average."}, "notes": ["The onsets share the error of HSE06's gap. In our tests on 44 magnetic insulators of 3d metals, HSE06 missed the measured gap, mostly an edge of absorption, by 0.7 eV on average, and was usually too wide.", "Coordinates of k are in the reciprocal axes of the conventional cell.", "The remaining notes are on the crystal's structure and ground state.", "In our tests on oxides, the gap in r²SCAN with a U missed measured ones by 0.5 eV on average, and was about as often too wide as too narrow.", "r²SCAN+U can choose the wrong magnetic order, or give one to a crystal that really has none."], "caution": "Some of these results are doubtful; see the notes after them.", "structure": {"cell": {"a": 5.507, "b": 10.102, "c": 5.377}, "sites": [["Rb", "4c", 0, 0.2328, 0.25], ["Li", "4c", 0, 0.9242, 0.25], ["Co", "4c", 0, 0.5507, 0.25], ["O", "4c", 0, 0.7251, 0.25], ["O", "8e", 0.276, 0, 0]], "relaxed_in": "r²SCAN+U (U = 2.3 eV on Co)", "starting_structure": "a calculated one from the Alexandria database"}, "values": {"refractive_index_at_long_wavelengths": 2.2, "electronic_permittivity": 4.84, "refractive_index_at_589_nm": 2.55, "refractive_index_at_589_nm_by_polarisation": {"along a": 2.57, "along b": 2.28, "along c": 2.78}, "birefringence_at_long_wavelengths": 0.251, "birefringence_at_589_nm": 0.504, "abbe_number": null, "onset_of_direct_absorption_at_1_per_μm_eV": 2.2, "onset_above_band_gap_eV": 0.31, "onset_of_direct_absorption_at_10_per_μm_eV": 2.67, "direct_absorption_at_589_nm_per_μm": 0.55, "efficiency_of_an_ideal_solar_cell_0.5_μm_thick_by_direct_absorption_percent": 18.7}, "ground_state": {"method": "r²SCAN+U", "program": "dft", "energy_above_hull_meV_per_atom": 100, "magnetic_order": "antiferromagnetic"}, "notes_on_the_results": {"notes": ["Every transition is moved up by 1.27 eV, which makes the least direct gap 1.89 eV, as in HSE06. That is also its band gap.", "The transition across r²SCAN+U's least direct gap, at the zone-boundary point k = (0.5, 0.5, 0.5), is forbidden or nearly so: its Kane energy 2|p|²/m is under 0.01 eV. No transition at that point up to 3.0 eV higher has a mean Kane energy of 1 eV.", "Direct absorption that is under 1 per μm, but can still matter in a thick piece, begins at the least direct gap of 1.89 eV.", "Some polarisation reaches 1 per μm at 2.00 eV, and at 2.74 eV all of them do, a spread of 0.75 eV. By axis, it is first reached at 2.00 eV along a, 2.74 eV along b and 2.50 eV along c.", "Up to 9 eV, the mean ε₂, smoothed by 0.1 eV, has peaks of 5.7 at 2.8 eV, 6.0 at 4.2 eV, 3.4 at 6.0 eV and 4.6 at 6.8 eV.", "Light of 589 nm lies above the direct gap, so the index there is the real part of a complex one, which we haven't tested and which can change fast with the wavelength. The mean index rises by 0.3187 from 656 to 486 nm, for an Abbe number of 4.9, which doesn't count, since the crystal absorbs at or near those wavelengths.", "Sunlight (AM1.5G) offers 17.1 mA/cm² above the band gap of 1.89 eV, of which a film 500 nm thick on a mirror, with no reflection at its front, absorbs 12.8. With only the radiative loss of a perfect absorber with that gap, a film's efficiency would be 18.7%. That is as uncertain as the absorption near the edge.", "The shift exceeds the gap that it corrects, so the strength of the absorption near the edge is uncertain. Where that absorption is strong, the index is uncertain too, even at long wavelengths. In a magnet one shift for all transitions is crude, and those within an ion's own shell, which colour many such crystals, are missing."]}, "run_times": {"this_property": ["HSE06 single point with band energies (12 atoms, 48 k-points, bands at 3 k-points, spin-polarised): 38 s on 16 vCPUs (Intel Xeon).", "r²SCAN+U single point with independent-particle optics (12 atoms, 256 k-points, 91 bands, k·p interpolation between the k-points, spin-polarised): 4.3 min on 4 vCPUs (Intel Xeon).", "r²SCAN+U single point with independent-particle optics (12 atoms, 256 k-points, 1 k-point for the optics, 26 empty bands, spin-polarised): 76 s on 4 vCPUs (AMD EPYC).", "Together these used 33 vCPU-minutes."]}}